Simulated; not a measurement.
{"formula": "Ta2Se9", "space_group": "P-1", "property": "refractive index and optical absorption", "method": {"name": "r²SCAN+rVV10 by independent particles, moved to HSE06's gap, without excitons, local fields, phonons or spin–orbit coupling", "program": "dft", "known_error": "In our tests on 54 crystals with direct gaps over 1.2 eV, it missed the refractive index measured below the gap by 3% on average, while Abbe numbers were about a quarter too high, and absorption near the edge was often only half the measured."}, "notes": ["Local fields would lower the index and the absorption most for light polarised perpendicular to its chains.", "The onsets share the error of HSE06's gap. In our tests on 150 semiconductors to which it gave 1 to 4 eV, HSE06 missed the measured gap by 0.3 eV on average, and was up to about 1 eV too narrow in ionic ones.", "Coordinates of k are in the reciprocal axes of the conventional cell."], "caution": "The crystal's structure or ground state is in some doubt; see the notes after the results.", "values": {"refractive_index_at_long_wavelengths": 3.09, "electronic_permittivity": 9.53, "refractive_index_at_589_nm": 3.66, "refractive_index_at_589_nm_by_polarisation": {"at 17° from b": 2.7, "at 25° from c": 3.47, "at 6° from a": 4.58}, "birefringence_at_long_wavelengths": 0.572, "birefringence_at_589_nm": 1.88, "abbe_number": null, "onset_of_direct_absorption_at_1_per_μm_eV": 1.28, "onset_above_band_gap_eV": 0.07, "onset_of_direct_absorption_at_10_per_μm_eV": 2.15, "direct_absorption_at_589_nm_per_μm": 7.5, "efficiency_of_an_ideal_solar_cell_0.5_μm_thick_by_direct_absorption_percent": 30.1}, "structure": {"cell": {"a": 8.201, "b": 8.339, "c": 8.455, "alpha": 99.09, "beta": 94.89, "gamma": 92.14}, "sites": [["Ta", "2i", 0.0839, 0.1375, 0.1022], ["Ta", "2i", 0.4106, 0.4025, 0.3627], ["Se", "2i", 0.0527, 0.5947, 0.7784], ["Se", "2i", 0.0776, 0.84, 0.1738], ["Se", "2i", 0.1114, 0.2864, 0.4148], ["Se", "2i", 0.1658, 0.026, 0.8096], ["Se", "2i", 0.2297, 0.4266, 0.0888], ["Se", "2i", 0.3104, 0.6821, 0.5066], ["Se", "2i", 0.4028, 0.0957, 0.1912], ["Se", "2i", 0.4652, 0.3034, 0.6441], ["Se", "2i", 0.474, 0.6874, 0.9172]], "relaxed_in": "r²SCAN+rVV10", "starting_structure": "a guess, made by putting other elements into another crystal's structure, and relaxing or resizing it with learned potentials"}, "ground_state": {"method": "r²SCAN+rVV10", "program": "dft", "energy_above_hull_meV_per_atom": 31, "magnetic_order": "none"}, "notes_on_the_results": {"notes": ["Every transition is moved up by 0.52 eV, which makes the least direct gap 1.27 eV, as in HSE06. The band gap in HSE06 is 1.21 eV, and without phonons nothing is absorbed between the two.", "The transition across r²SCAN+rVV10's least direct gap, at a point near k = (0.38, 0.38, −0.51), is weak: its Kane energy 2|p|²/m is 0.08 eV, as a mean over polarisations. The first transition at that point whose mean Kane energy is 1 eV or more lies 1.13 eV higher.", "Some polarisation reaches 1 per μm at 1.27 eV, and at 1.37 eV all of them do, a spread of 0.10 eV. The first polarisation lies at 38° from a and the last at 21° from b, 84° apart.", "Up to 8 eV, the mean ε₂, smoothed, has peaks of 8.9 at 2.4 eV, 8.9 at 3.9 eV and 11 at 5.7 eV.", "Light of 589 nm lies above the direct gap, so the index there is the real part of a complex one, which we haven't tested and which can change fast with the wavelength. The mean index doesn't rise from 656 nm to 486, where it is 3.37 and 2.94, so it has no Abbe number.", "Sunlight (AM1.5G) offers 39.7 mA/cm² above the band gap of 1.21 eV, of which a film 500 nm thick on a mirror, with no reflection at its front, absorbs 36.0 by direct transitions. With only the radiative loss of a perfect absorber with that gap, a film's efficiency would be 30.1%.", "The remaining notes are on the crystal's structure and ground state.", "At its size, the gap in r²SCAN+rVV10 is typically 20 to 40% too narrow, by our tests, and can be under half the real one."]}, "run_times": {"this_property": ["HSE06 single point with band energies (22 atoms, 24 k-points, bands at 6 k-points): 59 s on 32 vCPUs (AMD EPYC).", "r²SCAN+rVV10 single point with independent-particle optics, 2 runs (22 atoms, 72 k-points): 56 s (1 k-point for the optics, 54 empty bands) and 40 min (123 empty bands) on 16 vCPUs (AMD EPYC).", "Together these used 11 vCPU-hours."]}}